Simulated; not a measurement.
{"formula": "RbAu2PS4", "space_group": "I222", "property": "Bader charges", "method": {"name": "r²SCAN+rVV10, with Bader's analysis of the density", "program": "our DFT code", "known_error": "In our tests on over 100 crystals, our DFT code's and VASP's mean charges of an element differed by 0.01 e in the median, and by about 0.3 e at most, in perchlorates, where our DFT code's match a calculation with all the electrons."}, "notes": ["A Bader charge is not an oxidation state: in a salt it's usually smaller, and in an alloy it also counts how the atoms share the space.", "Our own script averages the atoms' charges, and gives any maximum of the density on a bond between two like atoms of a non-metal or metalloid to those atoms.", "The values leave out spin–orbit coupling.", "The remaining notes are on the crystal's structure and ground state.", "The gap in r²SCAN+rVV10 is typically 20 to 30% too narrow, by our tests."], "values": {"mean_charges_e": {"Rb": 0.85, "Au": 0.13, "P": 1.34, "S": -0.61}, "mean_basin_volumes_Å3": {"Rb": 27.7, "Au": 27.2, "P": 10.9, "S": 26.8}}, "structure": {"cell": {"a": 6.099, "b": 7.841, "c": 8.41}, "sites": [["Rb", "2a", 0, 0, 0], ["Au", "4j", 0, 0.5, 0.174], ["P", "2c", 0, 0, 0.5], ["S", "8k", 0.1832, 0.1613, 0.3565]], "relaxed_in": "r²SCAN+rVV10", "starting_structure": "a calculated one from the Alexandria database"}, "ground_state": {"method": "r²SCAN+rVV10", "program": "our DFT code", "energy_above_hull_meV_per_atom": 44, "magnetic_order": "none"}, "run_times": {"this_property": ["Our DFT code, r²SCAN+rVV10 single point with Bader charges (8 atoms, 192 k-points): 47 s on 4 vCPUs (Intel Xeon)."]}}